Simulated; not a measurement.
{"formula": "C16H16CuN2O5", "space_group": "P-1", "property": "orbital make-up of the electronic states", "method": {"name": "r²SCAN+rVV10, with Löwdin's projections of the states", "program": "our DFT code", "known_error": "In our tests on 61 crystals, our DFT code and VASP agreed within 0.05 eV on a centre and 1 point on a share nine times in ten, but another choice of orbitals often changes a share by 10 to 60% of itself, and typically moves a centre by 0.1 eV, or by 0.3 for an early metal's d and 0.7 for a metal's p."}, "notes": ["Our DFT code projects the states on free atoms' orbitals, made orthogonal by Löwdin's method, and our own script averages over energy, so counts and shares are approximate.", "A shell's centre is the mean energy of the middle 80% of its filled states, over all its element's atoms, and its marks are the means around their 10% and 90% points. Its count includes its share of the bonds, so a formally empty shell has one too.", "What a shell has below the lowest energy that is counted, as in the 2s bands of N, O and F, is left out, so its count can be short.", "Energies are from the valence-band top, and states are counted down to −12 eV. A shell may have gaps between its marks, so its centre is a mean and needn't be a level. Weight in a distant band can pull a mark far out, and the centre too.", "The shares of the highest filled and the lowest empty state are means over any states that are degenerate with them. Those within 0.3 eV can differ, since a flatter band nearby can outweigh that state.", "The rest of the states lies in shells that aren't named, such as most elements' outer s, or in no orbital, as between the atoms. Most metals' empty p shells aren't projected on, so their neighbours' counts and shares take in part of that weight.", "The remaining notes are on the crystal's structure and ground state.", "r²SCAN binds monovalent Cu in oxides too weakly against divalent Cu and the metal, by about 0.1 eV for each Cu atom in our test against measurement. So it makes Cu₂O unstable against CuO and Cu, though the real one is stable.", "Without a U, the gap in r²SCAN+rVV10 of a compound with moments on an open d shell can be several times too narrow.", "r²SCAN+rVV10 can choose the wrong magnetic order, or give one to a crystal that really has none."], "caution": "The crystal's structure or ground state is in some doubt; see the notes after the results.", "structure": {"cell": {"a": 7.085, "b": 10.464, "c": 10.822, "alpha": 93.69, "beta": 106.28, "gamma": 102.72}, "sites": [["N", "2i", 0.1393, 0.3098, 0.0205], ["N", "2i", 0.2515, 0.4572, 0.2439], ["H", "2i", 0.0154, 0.1231, 0.9165], ["H", "2i", 0.023, 0.1966, 0.7054], ["H", "2i", 0.097, 0.3798, 0.5794], ["H", "2i", 0.119, 0.8929, 0.5114], ["H", "2i", 0.1038, 0.5399, 0.6518], ["H", "2i", 0.2815, 0.4652, 0.4381], ["H", "2i", 0.33, 0.4932, 0.6688], ["H", "2i", 0.2853, 0.5926, 0.903], ["H", "2i", 0.3868, 0.7082, 0.0821], ["H", "2i", 0.3647, 0.0945, 1.0082], ["H", "2i", 0.3932, 0.9211, 0.2475], ["H", "2i", 0.3604, 0.1008, 0.7277], ["H", "2i", 0.4345, 0.7088, 0.4873], ["H", "2i", 0.405, 0.1522, 0.3005], ["H", "2i", 0.4526, 0.7847, 0.7831], ["H", "2i", 0.4547, 0.0821, 0.5933], ["Cu", "2i", 0.1349, 0.2638, 0.1946], ["C", "2i", 0.0071, 0.944, 0.5252], ["C", "2i", 0.0739, 0.2265, 0.9098], ["C", "2i", 0.0811, 0.2688, 0.792], ["C", "2i", 0.1231, 0.1139, 0.3958], ["C", "2i", 0.159, 0.4023, 0.7871], ["C", "2i", 0.171, 0.4552, 0.6639], ["C", "2i", 0.2158, 0.4394, 0.0181], ["C", "2i", 0.2279, 0.4879, 0.9037], ["C", "2i", 0.2359, 0.8905, 0.9065], ["C", "2i", 0.281, 0.5225, 0.1446], ["C", "2i", 0.3073, 0.524, 0.3628], ["C", "2i", 0.366, 0.6575, 0.1635], ["C", "2i", 0.3922, 0.6594, 0.3887], ["C", "2i", 0.4217, 0.729, 0.2871], ["C", "2i", 0.4038, 0.0042, 0.9815], ["C", "2i", 0.5057, 0.875, 0.3058], ["O", "2i", 0.0569, 0.9078, 0.8851], ["O", "2i", 0.1031, 0.2273, 0.363], ["O", "2i", 0.2383, 0.0514, 0.3662], ["O", "2i", 0.273, 0.7852, 0.8708], ["O", "2i", 0.4585, 0.2332, 0.267]], "relaxed_in": "r²SCAN+rVV10", "starting_structure": "a measured one from the Crystallography Open Database"}, "values": {"filled_shells": {"N 2p": {"electrons_per_atom": 3.5, "centre_eV": -5.14, "lower_mark_eV": -9.5, "upper_mark_eV": -1.8}, "H 1s": {"electrons_per_atom": 0.6, "centre_eV": -5.91, "lower_mark_eV": -9.5, "upper_mark_eV": -3.5}, "Cu 3d": {"electrons_per_atom": 9.3, "centre_eV": -1.96, "lower_mark_eV": -4.3, "upper_mark_eV": -0.4}, "C 2p": {"electrons_per_atom": 2.6, "centre_eV": -5.35, "lower_mark_eV": -9.3, "upper_mark_eV": -1.9}, "O 2p": {"electrons_per_atom": 4.8, "centre_eV": -3.6, "lower_mark_eV": -7.6, "upper_mark_eV": -1.0}}, "shares_within_0.3_eV_of_the_valence_band_top_percent": {"Cu 3d": 47, "O 2p": 31, "N 2p": 10, "C 2p": 4, "H 1s": 1, "the rest": 6}, "shares_within_0.3_eV_of_the_conduction_band_bottom_percent": {"Cu 3d": 55, "O 2p": 16, "N 2p": 11, "C 2p": 9, "H 1s": 1, "the rest": 8}, "shares_of_the_highest_filled_state_percent": {"O 2p": 34, "Cu 3d": 32, "N 2p": 17, "C 2p": 7, "H 1s": 1, "the rest": 8}, "shares_of_the_lowest_empty_state_percent": {"Cu 3d": 55, "O 2p": 16, "N 2p": 11, "C 2p": 9, "H 1s": 1, "the rest": 8}}, "ground_state": {"method": "r²SCAN+rVV10", "program": "our DFT code", "energy_above_hull_meV_per_atom": 183, "magnetic_order": "antiferromagnetic", "kind_of_order_is_decided_in_this_method": false}, "notes_on_the_results": {"notes": ["The remaining notes are on the crystal's structure and ground state.", "Its volume ends 7% smaller than in the measured structure from which it began. The calculation leaves out thermal and zero-point expansion.", "The magnetic order is undecided, since the lowest states are too close to rank with confidence.", "The gap depends on the order: in r²SCAN+rVV10 and on the same k-points, another state, with a net moment of 1.0 μB per formula unit, has a gap that is 0.14 eV narrower."]}, "run_times": {"this_property": ["Our DFT code, r²SCAN+rVV10 single point with density of states (80 atoms, 36 k-points, 324-point k-mesh for the density of states, spin-polarised): 20 min on 16 vCPUs (AMD EPYC)."]}}